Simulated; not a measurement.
{"formula": "BeO", "space_group": "F-43m", "property": "phonon spectrum", "method": {"name": "harmonic phonons by finite displacements in r²SCAN", "program": "The DFT code for the forces and phonopy 4.13 for the interpolation, with our own scripts for the force constants and sums", "known_error": "In our tests of r²SCAN on insulators without moments, the highest optical frequency at Γ, without any longitudinal shift, was typically 1.3% from the measured one (91 crystals) and the entropy at 298 K 1.2% (62), with nine in ten within about 6 and 4%, but one soft polar mode was 30% too low."}, "notes": ["The force constants are from frozen waves at 29 distinct wavevectors, on a superlattice that is at least 21 Å across.", "The LO–TO splitting is from Born charges and ε∞ found by perturbation theory with r²SCAN.", "The optical frequencies at Γ are without the shift of the longitudinal modes.", "The sums over the modes are given whether or not the crystal survives to each temperature, and leave out anharmonicity and thermal expansion.", "An instability between the calculated wavevectors could be missed, as could a weak one to a uniform strain.", "The Debye temperature is that of a Debye spectrum with the same mean frequency, and can lie far from the usual one, which rests on the sound waves.", "The dispersion's lines are in the reciprocal axes of the conventional cell, and run from Γ up to the wave that doubles the primitive cell. At ζ = 0 the longitudinal modes have their shift for that direction.", "The remaining notes are on the crystal's structure and ground state.", "The gap in r²SCAN is typically 20 to 30% too narrow, by our tests."], "caution": "The crystal's structure or ground state is in some doubt; see the notes after the results.", "values": {"has_imaginary_modes": false, "highest_frequency_cm-1": 1107, "optical_frequencies_at_gamma_cm-1": [727, 727, 727], "highest_longitudinal_frequency_at_gamma_cm-1": 1107, "frequencies_at_zone_boundary_cm-1": {"L": [336, 336, 701, 701, 726, 926], "X": [508, 508, 679, 679, 721, 935]}, "dispersion_cm-1": {"(ζ, 0, 0)": {"ζ = 0": [0, 0, 0, 727, 727, 1107], "ζ = 1/4": [185, 185, 237, 724, 724, 1092], "ζ = 1/2": [345, 345, 456, 714, 714, 1048], "ζ = 3/4": [461, 461, 634, 694, 694, 982], "ζ = 1": [508, 508, 679, 679, 721, 935]}, "(ζ, ζ, 0)": {"ζ = 0": [0, 0, 0, 727, 727, 1107], "ζ = 1/4": [182, 265, 363, 716, 726, 1064], "ζ = 1/2": [351, 506, 589, 696, 747, 930], "ζ = 3/4": [468, 629, 658, 682, 729, 857], "ζ = 1": [508, 508, 679, 679, 721, 935]}, "(ζ, ζ, ζ)": {"ζ = 0": [0, 0, 0, 727, 727, 1107], "ζ = 1/8": [128, 128, 246, 723, 723, 1090], "ζ = 1/4": [236, 236, 468, 715, 715, 1043], "ζ = 3/8": [310, 310, 642, 705, 705, 974], "ζ = 1/2": [336, 336, 701, 701, 726, 926]}}, "density_of_states": {"bin_width_cm-1": 100, "percent_of_modes": [0, 1, 4, 10, 13, 10, 20, 25, 6, 7, 3, 0]}, "mean_frequency_cm-1": 634, "mean_frequency_by_element_cm-1": {"Be": 696, "O": 572}, "debye_temperature_of_the_mean_frequency_K": 1216, "widest_gap_cm-1": 54, "branch_groups": [{"branches": 5, "range_cm-1": [0, 757], "kinetic_energy_percent": {"O": 56, "Be": 44}}, {"branches": 1, "range_cm-1": [811, 1107], "kinetic_energy_percent": {"Be": 82, "O": 18}}], "zero_point_energy_meV_per_atom": 117.9, "vibrational_free_energy_meV_per_atom": {"50 K": 118, "100 K": 118, "200 K": 116, "298 K": 112, "600 K": 72, "1000 K": -30}, "vibrational_entropy_J_per_K_mol_atoms": {"50 K": 0.0, "100 K": 0.4, "200 K": 2.8, "298 K": 6.7, "600 K": 18.4, "1000 K": 29.7}, "isochoric_heat_capacity_J_per_K_mol_atoms": {"50 K": 0.1, "100 K": 1.3, "200 K": 6.8, "298 K": 12.4, "600 K": 20.4, "1000 K": 23.2}, "isochoric_specific_heat_at_298_K_J_per_g_K": 0.993, "mean_on_site_force_constant_N_per_m": {"Be": 278, "O": 339}, "rms_displacement_along_one_axis_at_298_K_Å": {"Be": 0.063, "O": 0.055}, "rms_displacement_along_one_axis_at_0_K_Å": {"Be": 0.055, "O": 0.046}}, "measured": ["Measured on BeO (P63mc): Debye temperature 1180 K (calorimetric).", "Measured on BeO (P63mc): Debye temperature 1173 K.", "Measured on BeO (P63mc): Debye temperature 1173 K (approximate).", "Measured on BeO (P63mc): heat capacity 25.76 J/(mol K) (300 K).", "Measured on BeO (P63mc): heat capacity 25.6 J/(mol K) (298.15 K, evaluated compilation).", "Measured on BeO (P63mc): heat capacity 26.26 J/(mol K).", "Measured on BeO (bromellite, P63mc): highest zone-centre phonon 1097 cm⁻¹ (Raman).", "Measured on BeO (hexagonal, P63mc): standard entropy 3.37 cal/(mol K).", "Measured on BeO (alpha, P63mc): standard entropy 13.77 J/(mol K) (298.15 K).", "Measured on BeO (wurtzite (bromellite), P63mc): zone-centre LO phonon 1097 cm⁻¹ (E1).", "Measured on BeO (wurtzite, P63mc): zone-centre LO phonon 1085 cm⁻¹ (single crystal, A1)."], "structure": {"cell": {"a": 3.796}, "sites": [["Be", "4a", 0, 0, 0], ["O", "4c", 0.25, 0.25, 0.25]], "relaxed_in": "r²SCAN", "starting_structure": "a calculated one from the Alexandria database"}, "ground_state": {"method": "r²SCAN", "program": "dft", "energy_above_hull_meV_per_atom": 7, "magnetic_order": "none"}, "notes_on_the_results": {"notes": ["The zone's boundary is listed only where a wave doubles the cell. The softest mode there has 67% of its kinetic energy on O and 33% on Be, and moves the atoms mostly across the wavevector.", "The remaining notes are on the crystal's structure and ground state.", "The crystal lies 7 meV per atom above another structure of this formula, a measured one (COD 9008861) in space group P6_3mc."]}, "run_times": {"this_property": ["r²SCAN single point, 16 runs: from 6 s (2 atoms, 2,048 k-points) to 14 s (8 atoms, 512 k-points) on 4 vCPUs (AMD EPYC), summing to 3.0 min.", "r²SCAN single point, 69 runs (16 atoms, 256 k-points): 7 to 14 s each on 16 vCPUs (AMD EPYC), summing to 11 min.", "r²SCAN DFPT permittivity and Born charges with their ground state (2 atoms, 9×9×9 k-mesh, further k-points of its own for the field's response): 6 s on 4 vCPUs (AMD EPYC).", "phonopy, phonon spectrum and thermal properties from given force constants (2 atoms): 2 s on 4 vCPUs (Intel Xeon).", "phonopy, phonon density of states from given force constants (2 atoms): 8 s on 4 vCPUs (Intel Xeon).", "phonopy, phonon dispersion from given force constants (2 atoms): 2 s on 4 vCPUs (Intel Xeon).", "Together these used 3.0 vCPU-hours."]}}